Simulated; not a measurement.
{"material": "amorphous Al₄₂Ti₃₀Zr₁₆La₁₂ oxide", "family": "amorphous high-κ oxides", "design": {"base": "Al", "second": "Ti", "second_percent": 30, "third": "Zr", "third_percent": 16, "fourth": "La", "fourth_percent": 12, "nitrogen": 0}, "nominal_atomic_percent": {"Al": 15.38, "La": 4.4, "O": 63.37, "Ti": 10.99, "Zr": 5.86}, "method": "One cell of this glass, which learned potentials quenched from the melt and DFT then relaxed. One cell's values scatter about the glass's. Springs kept the hot anions from pairing. So fast a quench leaves more disorder than a real glass has, and the composition may really crystallise or unmix. VASP then calculated the cells in r²SCAN+rVV10 at one k-point, without spin. A cell counts as relaxed if no force is over 0.15 eV/Å. A learned potential proposes how the ions follow a strain or a field, and directions in which it slides are pinned. That can leave one cell's modulus a fifth too high. The moduli are Voigt's averages, an upper bound. Neighbours are counted within 1.32 times the cation's usual distance to its three nearest anions, and their means are over the cations. The mean bond length averages each kind of bond's median. The formation energy is from the elements' crystals and molecules, whose runs had their own cutoff and k-meshes, with no correction. The electrons' responses are plain r²SCAN's. The spectrum is of independent electrons on a finer mesh, with the empty bands raised by HSE06's shift. Tauc's line is fitted where α is 30,000 to 200,000 per cm, and no gap is given where it ends well below the cells' lowest transitions. The index is at 633 nm, from ε∞ in a finite field, with that spectrum's dispersion.", "check_against_measurements": {"summary": "Against measurements on dense films and bulk glasses of oxides and oxynitrides, this method's mean error, and its root-mean-square error in a change, were: density 1% low and 5% (45 cases); Young's modulus 18% low and 21% (29 cases); index 1% high and 3% (34 cases); dielectric constant κ 3% low and 37% (76 cases); Tauc gap 13% low and 23% (31 cases, and 1 with no value). Over amorphous materials of all sorts, they were 1% high and 2% for 50 bond lengths, and 1% high and 13% for 53 coordination numbers. No formation energy or thermal conductivity was compared.", "properties": {"density": {"bar": "met", "least_change_taken_as_resolved": "12%"}, "Young's modulus": {"bar": "missed, with an error in a change of 21% (23% among films), against a bar of 11% and 64% for predicting no change", "least_change_taken_as_resolved": "26%"}, "refractive index": {"bar": "missed, with an error in a change of 4.1% among films, against a bar of 3.5% and 19% for predicting no change", "least_change_taken_as_resolved": "7%"}, "dielectric constant κ": {"bar": "missed, with an error in a change of 37% (45% among films), against a bar of 15% and 90% for predicting no change", "least_change_taken_as_resolved": "57%"}, "Tauc gap": {"bar": "missed, with an error in a change of 23%, against a bar of 9% and 39% for predicting no change", "least_change_taken_as_resolved": "26%"}, "mean bond length": {"bar": "missed, with an error in a change of 2.7% among films, against a bar of 2% and 22% for predicting no change", "least_change_taken_as_resolved": "4%"}, "mean coordination number": {"bar": "missed, with an error in a change of 13% (15% among films), against a bar of 10% and 69% for predicting no change", "least_change_taken_as_resolved": "17%"}}}, "atoms_in_the_cell": {"Al": 15, "La": 5, "O": 64, "Ti": 11, "Zr": 6}, "density_g_per_cm3": 4.372, "youngs_modulus_gpa": 95.233, "mean_coordination": 5.459, "mean_bond_length_angstrom": 2.034, "formation_energy_ev_per_atom": -3.413, "bulk_modulus_gpa": 90.063, "shear_modulus_gpa": 35.97, "failures": [], "structure_from_the_learned_potential": {"cubic_cell_side_angstrom": 10.671, "positions_angstrom": {"Al": [[9.388, 7.856, 7.008], [0.722, 0.815, 7.138], [2.014, 7.396, 6.925], [7.868, 5.896, 5.62], [4.911, 0.728, 4.094], [0.011, 7.661, 4.517], [3.508, 9.397, 7.89], [4.48, 6.689, 5.48], [8.625, 4.903, 8.221], [8.603, 1.244, 0.521], [5.37, 3.794, 4.603], [3.102, 9.007, 4.562], [5.968, 2.528, 1.673], [8.001, 1.095, 3.486], [8.876, 10.501, 5.942]], "La": [[2.94, 3.656, 1.063], [4.953, 10.532, 0.35], [6.927, 8.406, 3.936], [10.403, 3.46, 3.204], [0.74, 10.496, 2.807]], "O": [[2.446, 1.082, 6.757], [10.258, 4.624, 8.817], [6.298, 1.129, 2.962], [2.276, 8.343, 8.63], [4.364, 1.874, 1.334], [0.209, 2.513, 7.071], [6.288, 6.834, 5.905], [8.885, 7.417, 5.263], [8.399, 6.681, 1.367], [2.855, 9.017, 6.331], [8.007, 5.012, 9.938], [2.726, 3.52, 7.271], [5.244, 9.058, 7.715], [2.589, 6.749, 5.3], [8.379, 10.279, 4.304], [7.672, 5.689, 3.82], [1.752, 5.776, 7.762], [7.969, 1.162, 6.673], [9.983, 8.528, 8.592], [6.047, 3.755, 2.999], [8.179, 6.494, 7.524], [9.227, 10.364, 10.538], [7.635, 8.022, 9.534], [2.313, 3.721, 3.375], [9.157, 1.188, 2.188], [4.216, 5.05, 4.833], [3.678, 0.141, 8.957], [6.707, 4.09, 5.728], [1.125, 4.362, 5.381], [5.871, 6.609, 1.824], [0.088, 5.068, 1.065], [1.444, 8.705, 4.013], [9.179, 4.592, 6.347], [1.333, 10.56, 0.519], [4.577, 8.023, 4.284], [6.74, 9.154, 1.465], [9.72, 2.384, 10.365], [5.82, 10.407, 5.238], [6.891, 10.636, 9.128], [5.058, 1.741, 7.288], [0.414, 6.124, 3.526], [1.016, 2.285, 1.439], [10.541, 10.403, 6.131], [0.901, 1.669, 4.303], [3.206, 5.625, 10.277], [0.483, 7.824, 0.623], [8.504, 3.959, 1.669], [7.635, 3.372, 8.131], [0.338, 7.55, 6.325], [6.957, 1.801, 0.371], [9.856, 8.311, 2.989], [5.927, 4.147, 0.642], [2.988, 5.969, 2.352], [5.752, 5.312, 8.594], [3.489, 8.868, 0.995], [4.398, 2.319, 4.699], [4.142, 6.74, 7.304], [5.369, 7.526, 10.105], [2.153, 2.447, 9.677], [8.53, 2.462, 4.492], [0.608, 0.322, 8.813], [4.527, 3.249, 9.243], [8.117, 9.286, 7.06], [3.424, 10.559, 3.739]], "Ti": [[9.561, 4.26, 0.005], [3.482, 1.887, 8.198], [8.395, 9.602, 9.125], [8.089, 3.025, 6.235], [0.82, 1.511, 10.421], [0.683, 4.261, 7.199], [2.273, 5.525, 3.958], [6.319, 3.81, 9.559], [10.228, 6.939, 1.843], [6.944, 7.642, 0.595], [7.166, 5.123, 2.202]], "Zr": [[3.599, 5.079, 8.411], [3.965, 7.031, 0.92], [0.83, 9.121, 9.792], [6.169, 7.255, 8.071], [6.2, 0.173, 7.18], [2.345, 2.606, 5.213]]}}, "structure_relaxed_by_dft": {"cubic_cell_side_angstrom": 10.668, "positions_angstrom": {"Al": [[9.385, 7.845, 7.012], [0.716, 0.813, 7.141], [2.017, 7.393, 6.925], [7.859, 5.885, 5.614], [4.894, 0.738, 4.089], [0.002, 7.651, 4.524], [3.51, 9.382, 7.896], [4.475, 6.696, 5.477], [8.618, 4.903, 8.222], [8.595, 1.251, 0.516], [5.376, 3.796, 4.608], [3.087, 9.015, 4.567], [5.959, 2.543, 1.67], [7.982, 1.095, 3.483], [8.862, 10.491, 5.937]], "La": [[2.922, 3.654, 1.053], [4.979, 10.542, 0.341], [6.918, 8.379, 3.908], [10.385, 3.481, 3.219], [0.715, 10.508, 2.834]], "O": [[2.438, 1.082, 6.761], [10.255, 4.629, 8.814], [6.281, 1.136, 2.956], [2.276, 8.327, 8.628], [4.359, 1.88, 1.327], [0.207, 2.514, 7.075], [6.284, 6.825, 5.885], [8.879, 7.415, 5.263], [8.417, 6.666, 1.338], [2.858, 9.016, 6.335], [8.0, 5.004, 9.933], [2.725, 3.516, 7.266], [5.25, 9.054, 7.733], [2.589, 6.748, 5.305], [8.362, 10.276, 4.299], [7.705, 5.667, 3.812], [1.764, 5.767, 7.758], [7.964, 1.157, 6.677], [9.98, 8.519, 8.595], [6.053, 3.756, 3.004], [8.171, 6.489, 7.525], [9.224, 10.371, 10.537], [7.634, 8.042, 9.519], [2.326, 3.721, 3.376], [9.141, 1.191, 2.187], [4.221, 5.058, 4.818], [3.674, 0.139, 8.947], [6.707, 4.09, 5.735], [1.122, 4.356, 5.374], [5.897, 6.626, 1.856], [0.1, 5.051, 1.08], [1.427, 8.709, 4.023], [9.173, 4.597, 6.345], [1.312, 10.552, 0.527], [4.565, 8.032, 4.277], [6.76, 9.154, 1.444], [9.708, 2.388, 10.353], [5.804, 10.414, 5.234], [6.903, 10.646, 9.112], [5.062, 1.765, 7.294], [0.416, 6.123, 3.527], [0.998, 2.288, 1.44], [10.528, 10.396, 6.133], [0.878, 1.688, 4.314], [3.222, 5.623, 10.268], [0.503, 7.809, 0.629], [8.497, 3.945, 1.652], [7.636, 3.365, 8.129], [0.336, 7.532, 6.331], [6.949, 1.82, 0.364], [9.842, 8.295, 2.983], [5.923, 4.17, 0.647], [2.981, 5.985, 2.35], [5.76, 5.284, 8.562], [3.53, 8.864, 0.964], [4.4, 2.326, 4.711], [4.147, 6.745, 7.3], [5.396, 7.464, 10.103], [2.146, 2.441, 9.674], [8.506, 2.459, 4.496], [0.599, 0.312, 8.813], [4.517, 3.246, 9.267], [8.113, 9.274, 7.053], [3.393, 10.579, 3.761]], "Ti": [[9.563, 4.26, 0.008], [3.478, 1.887, 8.199], [8.41, 9.621, 9.112], [8.096, 3.018, 6.242], [0.817, 1.505, 10.428], [0.689, 4.27, 7.194], [2.289, 5.515, 3.955], [6.313, 3.799, 9.555], [10.242, 6.927, 1.847], [6.973, 7.639, 0.575], [7.165, 5.124, 2.193]], "Zr": [[3.61, 5.073, 8.409], [3.991, 7.018, 0.924], [0.838, 9.111, 9.796], [6.172, 7.251, 8.068], [6.18, 0.18, 7.173], [2.347, 2.604, 5.213]]}}, "run_times": ["melt and quench on the learned potential PET-MAD-S 1.6 (with VASP's single points, to correct its pressure), 6 runs (101 atoms): 3,933 to 9,140 s each on 4 vCPUs (AMD EPYC, Intel Xeon).", "r²SCAN+rVV10 relaxation in VASP, 6 runs (101 atoms): 418 to 1,903 s each on 16 vCPUs (AMD EPYC).", "r²SCAN response to a field in VASP, 4 runs (101 atoms): 1,304 to 2,417 s each on 16 vCPUs (AMD EPYC, Intel Xeon).", "r²SCAN+rVV10 force constants in VASP, 4 runs (101 atoms): 579 to 918 s each on 16 vCPUs (AMD EPYC, Intel Xeon).", "r²SCAN+rVV10 elastic constants in VASP, 6 runs (101 atoms): 1,192 to 2,302 s each on 16 vCPUs (AMD EPYC, Intel Xeon).", "HSE06 levels in VASP, 4 runs (101 atoms): 218 to 515 s each on 16 vCPUs (AMD EPYC, Intel Xeon).", "r²SCAN optical spectrum in VASP, 4 runs (101 atoms): 764 to 1,178 s each on 16 vCPUs (AMD EPYC, Intel Xeon)."]}